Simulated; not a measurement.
{"title": "On ScF₃(100) at its fivefold site, Zn(CH₃)₂ hands one CH₃ to one Sc atom, and leaves with one of the surface's halogen atoms", "sort": "barrier of a ligand exchange", "process": "A model of a step in thermal atomic layer etching. Materials and reagents are varied systematically, so this pair needn't be a known or workable etch.", "equation": "F* + Zn(CH₃)₂ → CH₃* + ZnF(CH₃)", "notation": "A star marks what is bound to the surface. Each gas is the one written molecule, though some would condense or form dimers, as those of Al and Ga do strongly.", "surface": "ScF₃(100) at its fivefold site. The reacting atom is one of the top Sc atoms, chosen for its low coordination. It starts with 5 F as neighbours, of which no F is terminal. Only paths that hand the ligand to that atom were searched.", "series": [{"series": "On fluorides and fluorinated surfaces, Zn(CH₃)₂ hands one CH₃ to a metal atom, and leaves with one of the surface's halogen atoms", "what_changes": "the surface", "here": "ScF₃(100) at its fivefold site"}, {"series": "On ScF₃(100) at its fivefold site, a reagent hands one CH₃ to one Sc atom, and leaves with one of the surface's halogen atoms", "what_changes": "the reagent", "here": "Zn(CH₃)₂"}, {"series": "On ScF₃(100) at its fivefold site, ZnL₂ hands one L to one Sc atom, and leaves with one of the surface's halogen atoms", "what_changes": "the ligand L", "here": "CH₃"}], "method": {"slab": "The slab was cut from the crystal, at r²SCAN+rVV10's lattice, as a stoichiometric and nonpolar one whose ending the learned potential PET-MAD chose. Both its sides were relaxed in r²SCAN+rVV10 before its lowest atoms were held. For this record DFT relaxed all but the 35 held atoms of the slab's 120 (Sc₃₀F₉₀), in a periodic cell of 12.72 by 12.72 Å at 90° (1.62 nm²) that is 30 Å high.", "dft": "Plane-wave PAW DFT, with a cutoff of 570 eV (around which the plane waves fade out), the Γ point alone, Gaussian smearing of 0.02 eV and a dipole correction. Each gas is one molecule in a box, at the same cutoff. Structures were converged on r²SCAN+rVV10's own forces, to 0.03 eV/Å unless a doubt says otherwise, by our optimiser, in which a learned potential only chooses the next point. Each energy is then a single point with a search for lower electronic states, magnetic ones included. The values in HSE06-D3(BJ), rev-vdW-DF2, RPBE and ωB97M-V are such single points on r²SCAN+rVV10's structures, and not those methods' own minima or saddles. RPBE has no dispersion term, so can put a state that dispersion binds, as it does a large adsorbed molecule, far too high.", "search": "Paths were searched with the potential PET-MAD (PET-MAD-S 1.6, learned from r²SCAN without spin), with D3(BJ) added. From 32 choices of reacting atoms it relaxed 271 poses with the bonds half made, tried to climb from 51 of them to saddles, and drove the bonds from 20 other starts, and found 29 paths, repeats included. The choices were of these sorts: Zn goes to a bridging F of the same Sc atom; Zn goes to a terminal F that isn't bonded to that Sc atom. 3 of the lowest paths were then tried in DFT. The record gives one that runs downhill from the gas if there is one, and otherwise the lowest, preferring those without side reactions. A lower path, or another reaction altogether, may exist. Any barrier between the gas and the path's start wasn't searched for in DFT. Where a path's products lie above its saddle, it was ranked mostly by their energy in the potential. The potential also searched for deeper bound states, from about 30 starts in which the ligand had already passed. In r²SCAN+rVV10, none had a rise to the products over 0.1 eV above the path's largest.", "warnings": "The optimiser's points go through the program's interface for dynamics, which can warn of a trajectory's energy whenever the search jumps to an unrelated structure. A real change of electronic state at a given structure shows against its single point, and is then listed as a doubt."}, "known_errors": ["This sort missed our check against the temperatures at which chlorosilanes begin to exchange Cl for F on fluoride powders, which tests only an order. Over 14 cases, the path's highest point over the free reagent in r²SCAN+rVV10 put 16 of 22 like pairs (73%) in the measured order, where the mark was 75% and chance gives 50%. No other reagent or sort of surface was tested. Si(CH₃)₄, which doesn't react, lay above SiCl₄ on 5 of the 5 fluorides that have both values, where the mark was 5 of 6. No single step's measured barrier was found.", "A search with twice the effort and another seed led DFT to a highest saddle or a product over 0.1 eV lower in 8 of 28 repeated cases (by up to 1.19 eV), and to another sort of outcome in 3. On bare oxides alone, it found a lower one in 4 of 7. A finer k-mesh changed 14 cases' energies by 0.003 eV on average (0.4% of their mean size), and by at most 0.01.", "Molecules and crystals passed our check of the changes between like cases, against measured or tabulated enthalpies, which include the vibrations that these energies lack. r²SCAN+rVV10's mean errors, with their shares of the enthalpies' mean size, were 0.17 eV (5%) for 19 sublimations of halides, 0.10 eV (9%) for 13 gaseous dimers and adducts, 0.31 eV (33%) for 9 gas reactions that each exchange two to four F for Cl (half of it from InF₃ alone) and 0.33 eV (35%) for 4 reactions that form gaseous acetylacetonates. In the first two groups its values mostly lie above the enthalpies. On r²SCAN+rVV10's structures the four shares were 4, 8, 50 and 52% in HSE06-D3(BJ); 11, 10, 39 and 46% in rev-vdW-DF2; 43, 42, 41 and 53% in RPBE; 4, 5, 35 and 24% in ωB97M-V.", "Energies are electronic ones, extrapolated to no smearing, with no zero-point, thermal or entropy terms and no spin–orbit coupling. They hold for this slab and coverage, and the slab's size wasn't varied for this case."], "doubts": ["Some of these results are doubtful; see the notes after them."], "reacting_bonds": {"site_and_mechanism": "Zn goes to a terminal F that isn't bonded to that Sc atom", "bonds_to_form": ["C122–Sc23", "Zn121–F113"], "bonds_to_break": ["Zn121–C122"], "bonds_free_to_break_or_stay": ["F113–Sc26"]}, "outcome": "No saddle was found on this path. The atoms were dragged into the product's bonding, and fell out of it when they were let go. So as far as it was followed, the step needs only the rise to the products apart. The rest of the way to the gas wasn't calculated.", "values": [{"quantity": "rise with no saddle", "definition": "The energy of the products apart less that of the adsorbed complex. r²SCAN+rVV10 found no saddle on the way. The other methods didn't test for one.", "eV": {"r²SCAN+rVV10": 3.43, "HSE06-D3(BJ)": 3.18, "rev-vdW-DF2": 2.88, "RPBE": 1.79, "ωB97M-V": 3.39}, "agreement": "The slab's 4 methods with dispersion span 0.55 eV, or 16% of r²SCAN+rVV10's value."}, {"quantity": "largest rise", "definition": "Each method's own largest rise from one state to a later one, between the reactants and the products, among the states that it calculated. In r²SCAN+rVV10 it's from the adsorbed complex to the products apart.", "eV": {"r²SCAN+rVV10": 3.43, "HSE06-D3(BJ)": 3.18, "rev-vdW-DF2": 2.88, "RPBE": 2.12, "ωB97M-V": 3.39}, "agreement": "The slab's 4 methods with dispersion span 0.55 eV, or 16% of r²SCAN+rVV10's value."}, {"quantity": "adsorption energy", "definition": "The energy of the adsorbed complex less that of the reactants apart. It's negative where the gas binds, before it reacts. Only places near the reacting sites were searched.", "eV": {"r²SCAN+rVV10": -1.31, "HSE06-D3(BJ)": -1.09, "rev-vdW-DF2": -0.81, "RPBE": 0.32, "ωB97M-V": -1.27}, "agreement": "The slab's 4 methods with dispersion agree on the sign, and span 0.50 eV, or 38% of r²SCAN+rVV10's value. RPBE, without dispersion, has the opposite sign to r²SCAN+rVV10."}, {"quantity": "reaction energy", "definition": "The energy of the products apart less that of the reactants apart. It's negative where the step releases energy. The surface after was relaxed from this path's end, and may not be in its lowest form.", "eV": {"r²SCAN+rVV10": 2.12, "HSE06-D3(BJ)": 2.09, "rev-vdW-DF2": 2.07, "RPBE": 2.12, "ωB97M-V": 2.12}, "agreement": "The slab's 4 methods with dispersion agree on the sign, and span 0.05 eV, or 2% of r²SCAN+rVV10's value. RPBE, without dispersion, has the same sign as r²SCAN+rVV10."}, {"quantity": "reaction energy once the surface has settled", "definition": "The same equation's energy, with the surface after in the lowest form that a separate search found for the ligand on that atom. It was relaxed by DFT, at a cutoff of 570 eV throughout, and no path to it was calculated. This record's doubts don't cover that form. r²SCAN+rVV10 chose that product, and in RPBE the path's own is lower.", "eV": {"r²SCAN+rVV10": 1.62, "rev-vdW-DF2": 1.8, "RPBE": 2.37, "HSE06-D3(BJ)": 1.89, "ωB97M-V": 1.63}, "agreement": "The slab's 4 methods with dispersion agree on the sign, and span 0.27 eV, or 17% of r²SCAN+rVV10's value. RPBE, without dispersion, has the same sign as r²SCAN+rVV10."}], "notes": ["DFT also converged a saddle of a proposed path, at -0.32 eV from the reactants apart, which isn't on the path that is given."], "states": {"about": "All of these are r²SCAN+rVV10's, unless a key names another method. An atom's number is its place in the cell, and a bonded neighbour is any atom within about 1.3 times the sum of the covalent radii, which at a saddle can be a mere contact. Energies count from the surface before the step, with any arriving gas far away. Stiff vibrations are the harmonic ones above 1300 cm⁻¹, of the atoms around the reacting bonds alone. A slab's gap and edges are those of the whole thin slab at its k-points, surface states and underside included, so they aren't the material's own. Where a molecule has no bound empty level, its LUMO is a state of its box. The dipole is the whole cell's, and is positive where its positive end is on top.", "in_order": [{"state": "the surface before the step", "is": "a minimum", "lengths_Å": {"F113–Sc26": 1.83}, "bonded_neighbours_Å": {"Sc23": "F70 1.92, F97 1.98, F98 1.99, F99 1.99, F92 1.99", "Sc26": "F113 1.83, F105 2.07, F98 2.07, F103 2.07, F104 2.07, F79 2.15", "F113": "Sc26 1.83"}, "bader_charges_e": {"Sc23": 2.27, "Sc26": 2.25, "F113": -0.69}, "gap_eV": {"r²SCAN+rVV10": 5.96, "HSE06-D3(BJ)": 7.66}, "band_edges_from_the_vacuum_eV": {"r²SCAN+rVV10": {"highest_filled": -10.08, "lowest_empty": -4.12}, "HSE06-D3(BJ)": {"highest_filled": -11.18, "lowest_empty": -3.52}}, "dipole_e_Å": 0.01}, {"state": "the arriving gas", "is": "a molecule of ZnC₂H₆", "lengths_Å": {"Zn121–C122": 1.91}, "stiff_vibrations_per_cm": [1449, 1450, 3021, 3096, 3096], "bonded_neighbours_Å": {"Zn121": "C126 1.91, C122 1.91", "C122": "H125 1.09, H123 1.09, H124 1.09, Zn121 1.91"}, "bader_charges_e": {"Zn121": 0.8, "C122": -0.37}, "homo_lumo_gap_eV": {"r²SCAN+rVV10": 5.91, "HSE06-D3(BJ)": 6.18}}, {"state": "the adsorbed complex", "is": "a minimum off the path, the lowest that was found with the gas whole, which may lie at another site", "energy_eV": -1.31, "lengths_Å": {"Zn121–C122": 1.96, "C122–Sc25": 2.61, "C126–Sc23": 2.62}, "stiff_vibrations_per_cm": [1488, 1499, 2951, 3039, 3061], "bonded_neighbours_Å": {"Sc23": "F70 1.96, F99 2.00, F92 2.01, F98 2.01, F97 2.02, C126 2.62", "Sc25": "F76 1.96, F101 2.01, F102 2.01, F96 2.02, F103 2.02, C122 2.61", "Zn121": "C122 1.96, C126 1.96", "C122": "H125 1.09, H124 1.10, H123 1.10, Zn121 1.96, Sc25 2.61", "C126": "H127 1.10, H128 1.10, H129 1.10, Zn121 1.96, Sc23 2.62"}, "bader_charges_e": {"Sc23": 2.26, "Sc25": 2.26, "Zn121": 1.0, "C122": -0.43, "C126": -0.43, "sum over the atoms from the gas": 0.13}, "gap_eV": {"r²SCAN+rVV10": 4.09, "HSE06-D3(BJ)": 5.29}, "dipole_e_Å": 0.57, "other_bonds_since_the_reactants": "Sc23–C126 and Sc25–C122 formed"}, {"state": "the path's start", "is": "a minimum", "energy_eV": -0.97, "lengths_Å": {"C122–Sc23": 2.53, "Zn121–F113": 2.41, "Zn121–C122": 1.96, "F113–Sc26": 1.88}}, {"state": "the path's end", "is": "no minimum, but the point to which the atoms were dragged", "energy_eV": 1.74, "lengths_Å": {"C122–Sc23": 2.18, "Zn121–F113": 1.75, "Zn121–C122": 4.67, "F113–Sc26": 3.76}}, {"state": "the surface after the step", "is": "a minimum", "lengths_Å": {"C122–Sc23": 2.17}, "stiff_vibrations_per_cm": [1420, 1427, 2976, 3054, 3057], "bonded_neighbours_Å": {"Sc23": "F92 2.03, F97 2.04, F99 2.04, F98 2.15, F70 2.19, C122 2.17", "Sc26": "F98 1.92, F79 1.93, F105 2.01, F103 2.02, F104 2.03", "C122": "H124 1.10, H123 1.10, H125 1.10, Sc23 2.17"}, "bader_charges_e": {"Sc23": 2.15, "Sc26": 2.27, "C122": -0.51}, "gap_eV": {"r²SCAN+rVV10": 1.76, "HSE06-D3(BJ)": 2.99}, "band_edges_from_the_vacuum_eV": {"r²SCAN+rVV10": {"highest_filled": -5.88, "lowest_empty": -4.13}, "HSE06-D3(BJ)": {"highest_filled": -6.52, "lowest_empty": -3.54}}, "dipole_e_Å": 0.19}, {"state": "the leaving gas", "is": "a molecule of ZnCH₃F", "lengths_Å": {"Zn121–F113": 1.73}, "bonded_neighbours_Å": {"F113": "Zn121 1.73", "Zn121": "F113 1.73, C126 1.89"}, "bader_charges_e": {"F113": -0.72, "Zn121": 1.01}, "homo_lumo_gap_eV": {"r²SCAN+rVV10": 6.9, "HSE06-D3(BJ)": 7.4}}]}, "structures": {"about": "Positions in Å of the reacting groups and the atoms that hold them, with the vacuum along +z. The minima and saddles are r²SCAN+rVV10's. The slab is periodic in its plane, so two bonded atoms may be printed a cell apart.", "the path's start": "Sc23 8.89 1.26 15.98; Sc26 5.12 2.54 16.32; F70 8.98 1.31 14.00; F79 4.88 2.51 14.23; F92 10.78 0.61 16.16; F97 9.57 3.16 16.01; F98 6.98 1.91 15.83; F99 8.27 -0.64 15.91; F103 5.73 4.50 16.15; F104 3.15 3.18 16.37; F105 4.44 0.59 16.31; F113 5.51 2.49 18.16; Zn121 7.10 1.91 19.87; C122 8.34 1.43 18.43; H123 9.31 1.08 18.78; H124 7.76 0.65 17.93; H125 8.39 2.40 17.92; C126 6.08 2.34 21.43; H127 6.60 3.09 22.04; H128 5.11 2.74 21.14; H129 5.92 1.46 22.06", "the surface after the step": "Sc23 8.97 1.24 16.17; Sc26 5.11 2.53 16.11; F70 8.69 1.40 14.00; F79 4.99 2.46 14.19; F92 10.87 0.60 15.88; F97 9.58 3.18 16.03; F98 6.93 1.93 16.23; F99 8.27 -0.67 15.91; F103 5.70 4.44 16.31; F104 3.20 3.18 16.40; F105 4.44 0.65 16.40; C122 8.90 1.19 18.34; H123 9.87 0.90 18.76; H124 8.16 0.47 18.71; H125 8.65 2.17 18.75"}, "notes_on_the_results": {"doubts": ["This path leaves the surface 0.50 eV above its lowest form, so its reaction energy, and any rise to its products, overstate what the exchange has to cost."]}, "run_times": ["search for a molecule's low forms with the learned potential OrbMol-v2, 2 runs (6 to 9 atoms): 13 to 14 s each on 8 vCPUs (AMD EPYC, Intel Xeon).", "search for the step's paths with the learned potential PET-MAD and D3(BJ) (129 atoms): 10,754 s on 16 vCPUs (AMD EPYC).", "r²SCAN+rVV10 relaxation, with the learned potential PET-MAD choosing the steps, 11 runs (120 to 129 atoms): 62 to 482 s each on 16 vCPUs (AMD EPYC, AMD EPYC 9755, Intel Xeon).", "r²SCAN+rVV10 single point, with a search for lower electronic states, 13 runs (120 to 129 atoms): 87 to 324 s each on 16 vCPUs (AMD EPYC, AMD EPYC 9755, Intel Xeon).", "r²SCAN+rVV10 relaxation of a molecule in the DFT code, with the learned potential PET-MAD choosing the steps, 3 runs (6 to 9 atoms): 24 to 36 s each on 8 vCPUs (AMD EPYC).", "r²SCAN+rVV10 single point of a molecule in the DFT code, with a search for lower electronic states, 5 runs (6 to 9 atoms): 26 to 43 s each on 8 vCPUs (AMD EPYC, AMD EPYC 9755).", "r²SCAN+rVV10 search for saddles and their ends in the DFT code, with the learned potential PET-MAD choosing the steps (129 atoms): 4,321 s on 16 vCPUs (AMD EPYC).", "rev-vdW-DF2 single point of a molecule in the DFT code, with a search for lower electronic states, 4 runs (6 to 9 atoms): 17 to 29 s each on 8 vCPUs (AMD EPYC, Intel Xeon).", "RPBE single point of a molecule in the DFT code, with a search for lower electronic states, 4 runs (6 to 9 atoms): 10 to 16 s each on 8 vCPUs (AMD EPYC, Intel Xeon).", "HSE06-D3(BJ) single point of a molecule in the DFT code, with a search for lower electronic states, 4 runs (6 to 9 atoms): 28 to 40 s each on 8 vCPUs (AMD EPYC, Intel Xeon).", "ωB97M-V single point of a molecule in the DFT code, with a search for lower electronic states, 2 runs (6 to 9 atoms): 78 to 161 s each on 8 vCPUs (Intel Xeon).", "rev-vdW-DF2 single point, with a search for lower electronic states, 3 runs (120 to 123 atoms): 55 to 151 s each on 16 vCPUs (AMD EPYC, AMD EPYC 9755).", "RPBE single point, with a search for lower electronic states, 3 runs (120 to 123 atoms): 38 to 135 s each on 16 vCPUs (AMD EPYC, AMD EPYC 9755, Intel Xeon).", "HSE06-D3(BJ) single point, with a search for lower electronic states (120 atoms): 1,115 s on 16 vCPUs (Intel Xeon).", "ωB97M-V single point, with a search for lower electronic states (120 atoms): 3,091 s on 16 vCPUs (Intel Xeon).", "rev-vdW-DF2 single points on 2 structures in the DFT code, with a search for lower electronic states (129 atoms): 208 s on 16 vCPUs (Intel Xeon 6975P-C).", "RPBE single points on 2 structures in the DFT code, with a search for lower electronic states (129 atoms): 162 s on 16 vCPUs (AMD EPYC 9755).", "HSE06-D3(BJ) single points on 2 structures in the DFT code, with a search for lower electronic states (129 atoms): 39 s on one H100.", "ωB97M-V single points on 2 structures in the DFT code, with a search for lower electronic states (129 atoms): 115 s on one H100.", "r²SCAN+rVV10 force constants by finite differences in the DFT code, 3 runs (120 to 129 atoms): 1,589 to 2,610 s each on 16 vCPUs (AMD EPYC 9755, Intel Xeon).", "r²SCAN+rVV10 force constants by finite differences in the DFT code, 2 runs (6 to 9 atoms): 73 to 184 s each on 8 vCPUs (AMD EPYC, AMD EPYC 9755).", "search for bound states with the learned potential PET-MAD and D3(BJ) (129 atoms): 423 s on 16 vCPUs (AMD EPYC).", "search for low forms with the learned potential PET-MAD and D3(BJ), 2 runs (116 to 123 atoms): 1,064 to 2,608 s each on 16 vCPUs (AMD EPYC, Intel Xeon).", "search for low forms with the learned potential PET-MAD and D3(BJ), 2 runs (116 to 120 atoms): 1,873 to 3,007 s each on 32 vCPUs (AMD EPYC).", "HSE06-D3(BJ) single point, with a search for lower electronic states, 2 runs (120 to 123 atoms): 21 to 24 s each on one H100.", "ωB97M-V single point, with a search for lower electronic states (120 atoms): 54 s on one H200.", "ωB97M-V single point, with a search for lower electronic states (123 atoms): 57 s on one H100.", "r²SCAN+rVV10 relaxation of a molecule in the DFT code, with the learned potential OrbMol-v2 choosing the steps, 2 runs (6 to 9 atoms): 19 to 20 s each on 16 vCPUs (AMD EPYC).", "a run of the DFT code that needed more memory, 2 runs (6 to 9 atoms): 49 to 50 s each on 8 vCPUs (AMD EPYC).", "ωB97M-V single point of a molecule in the DFT code, with a search for lower electronic states, 2 runs (6 to 9 atoms): 17 to 18 s each on one H200."]}